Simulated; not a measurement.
{"formula": "V3Ru3Pt2", "space_group": "Pmmm", "property": "orbital make-up of the electronic states", "method": {"name": "r²SCAN, with Löwdin's projections of the states", "program": "our DFT code", "known_error": "In our tests on 61 crystals, our DFT code and VASP agreed within 0.05 eV on a centre and 1 point on a share nine times in ten, but another choice of orbitals often changes a share by 10 to 60% of itself, and typically moves a centre by 0.1 eV, or by 0.3 for an early metal's d and 0.7 for a metal's p."}, "notes": ["Our DFT code projects the states on free atoms' orbitals, made orthogonal by Löwdin's method, and our own script averages over energy, so counts and shares are approximate.", "A shell's centre is the mean energy of the middle 80% of its filled states, over all its element's atoms, and its marks are the means around their 10% and 90% points. Its count includes its share of the bonds, so a formally empty shell has one too.", "Energies are from the Fermi level, and states are counted down to −12 eV, or −17 for V 3d. A shell may have gaps between its marks, so its centre is a mean and needn't be a level. Weight in a distant band can pull a mark far out, and the centre too.", "Densities of states are of both spins, and are converged to about 5%, except beside narrow peaks and in dips. Those at the Fermi level are averaged over about 0.1 eV, so beside a steep edge they take in its tail.", "The rest of the states lies in shells that aren't named, such as most elements' outer s, or in no orbital, as between the atoms. Most metals' empty p shells aren't projected on, so their neighbours' counts and shares take in part of that weight.", "These states are calculated without spin–orbit coupling, which would split Pt 5d.", "The remaining notes are on the crystal's structure and ground state.", "r²SCAN can give a metal moments that are too large, or that the real one lacks, and can choose the wrong order."], "values": {"filled_shells": {"V 3d": {"electrons_per_atom": 3.8, "centre_eV": -2.2, "lower_mark_eV": -5.2, "upper_mark_eV": -0.5}, "Ru 4d": {"electrons_per_atom": 7.3, "centre_eV": -2.89, "lower_mark_eV": -5.6, "upper_mark_eV": -0.8}, "Pt 5d": {"electrons_per_atom": 8.8, "centre_eV": -4.4, "lower_mark_eV": -5.8, "upper_mark_eV": -1.7}}, "states_at_the_fermi_level_per_eV_per_atom": 0.6, "mean_states_per_eV_per_atom_in_ranges_from_the_fermi_level": {"−1.5 to 0 eV": 0.99, "−0.3 to 0 eV": 0.65, "0 to 0.3 eV": 0.66, "0 to 1.5 eV": 1.17}, "shares_at_the_fermi_level_percent": {"V 3d": 46, "Ru 4d": 36, "Pt 5d": 8, "the rest": 11}, "states_at_the_fermi_level_per_eV_per_atom_of_its_element": {"V 3d": 0.74, "Ru 4d": 0.57, "Pt 5d": 0.18}}, "structure": {"cell": {"a": 3.716, "b": 3.846, "c": 7.756}, "sites": [["V", "1a", 0, 0, 0], ["V", "2r", 0, 0.5, 0.2661], ["Ru", "1c", 0, 0, 0.5], ["Ru", "1f", 0.5, 0.5, 0], ["Ru", "1h", 0.5, 0.5, 0.5], ["Pt", "2s", 0.5, 0, 0.2488]], "relaxed_in": "r²SCAN", "starting_structure": "a calculated one from the Alexandria database"}, "ground_state": {"method": "r²SCAN", "program": "our DFT code", "energy_above_hull_meV_per_atom": 46, "magnetic_order": "ferromagnetic"}, "notes_on_the_results": {"notes": ["Within 1.5 eV of the Fermi level the density of states, per eV and atom and averaged over about 0.1 eV, is highest (1.72) at the upper end of that range. Within 1.5 eV of the Fermi level it is lowest (0.60) at the Fermi level."]}, "run_times": {"this_property": ["Our DFT code, r²SCAN single point with density of states (8 atoms, 450 k-points, 2,754-point k-mesh for the density of states, spin-polarised): 63 s on 16 vCPUs (AMD EPYC)."]}}